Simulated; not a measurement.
{"film": "amorphous Ga–Zn oxide (Ga:Zn = 1:5)", "defect": "none", "method": "Plane-wave PAW DFT in VASP 6.6.1, with the potentials In_d, Ga_d_GW, Zn, O and H, at 450 eV, in a periodic amorphous cell of about 72 metal atoms, made self-consistent at the one k-point (¼, ¼, ¼). Each run begins with a rough one in PBEsol, which in a charged cell gives a BRMIX warning, as it starts from neutral atoms. Every run is a single point at a structure that r²SCAN relaxed in our DFT code, in a cell that a learned potential had quenched. r²SCAN and LAK are meta-GGAs, and HSE06 is a screened hybrid. A quadrupole coupling, as NMR sees it, is C_Q = eQV_zz/h, where V_zz is the largest principal value in size of the electric field gradient at the nucleus, with the atoms at rest and no spin. η is that tensor's asymmetry, from 0 to 1, and near 1 the sign of C_Q means little. Q is 2.85783 for ²H, −25.58 for ¹⁷O, 772 for ¹¹⁵In, 107 for ⁷¹Ga and 122 for ⁶⁷Zn, in mb (Pyykkö, Mol. Phys. 116, 1328, 2018), the last good to 8%. The cores are frozen, so their polarisation is left out. Semicore r²SCAN frees the s and p shells under the metals' d shells, with their _sv_GW potentials at 520 eV. In, Ga and Zn count as bonded to O within 2.65, 2.35 and 2.5 Å, and to H within 2.45, 2.2 and 2.25, and H to O within 1.3.", "film's_making": "The film is modelled by 7 cubic, periodic and stoichiometric cells of 150 atoms, with no surface and no hydrogen of their own. A learned potential cooled each from a melt, at 30 K/ps from 1,900 to 700 K, at no pressure. Most compositions were cooled more slowly, but those like this one then tend to crystallise. 1 more of this film's cells was dropped for beginning to crystallise. r²SCAN relaxed the cells to zero pressure, though a cube keeps a shear stress of about 1 GPa, and aged them: it put a vacancy (neutral, and +2) or a proton at each O, or a hydride beside each metal atom, relaxed, undid that and relaxed again, and kept any form that was over 0.04 eV lower with no O–O or metal–metal bond. A wider search can still find lower ones. A sputtered or ALD film isn't made so, and its structure may differ.", "known_errors": "Against PySCF's r²SCAN with all electrons in 11 small molecules, the gradients at In, Ga and Zn were on average 10 to 12% too small with the usual potentials, and 2 to 4% with semicore ones, which free the next s and p shells. With either they were about 4% too small at O, and 3% too large at H. In four cells of amorphous InGaZnO₄, semicore potentials raised In's by 10%, Ga's by 9% and Zn's by 4%. No value here is corrected for that. In five defects' cells with the usual potentials, a cutoff of 600 eV or four k-points moved an element's in r²SCAN by under 1% on average. No larger cell was tried, and no second code has repeated a film.", "lab_check": "Against seven measured couplings of Zn, Ga and O in crystalline oxides and hydroxides, r²SCAN's median miss was 20%, which misses our bar of 15%, LAK's 20% and HSE06's 18%. r²SCAN's were 20 to 26% too small at three Ga, 43% at the one Zn, and up to 17% too large at three O. With semicore potentials, which we tried afterwards, its median miss was 18%. We found none at In or H, or in a film.", "series": "Quadrupole couplings: perfect cells of amorphous Ga–Zn oxide (Ga:Zn = 1:5)", "cell": {"name": "cell 3", "atoms": "Ga12 Zn60 O78", "side_Å": 12.41, "film's_density_g/cm³": 5.27}, "⁷¹Ga": {"columns": "the atom (and its neighbours), its shortest and longest bonds in Å, C_Q in MHz in r²SCAN, LAK, HSE06 and semicore r²SCAN, and η in r²SCAN", "rows": ["0 (4 O) 1.80 1.89 -14.6 -14.5 -15.3 -16.0 0.60", "1 (4 O) 1.81 1.91 22.2 22.2 23.1 24.3 0.73", "2 (4 O) 1.83 1.89 -12.7 -12.6 -13.3 -13.7 0.38", "3 (4 O) 1.81 1.93 -19.7 -19.9 -20.5 -21.7 0.79", "4 (4 O) 1.82 1.85 -7.5 -7.5 -7.9 -8.2 0.56", "5 (4 O) 1.83 1.85 11.7 11.7 12.1 12.9 0.59", "6 (4 O) 1.80 1.92 12.5 12.5 13.1 13.7 0.89", "7 (4 O) 1.83 1.88 15.6 15.7 16.2 17.0 0.61", "8 (5 O) 1.84 2.11 8.2 8.3 8.4 8.5 0.19", "9 (4 O) 1.84 1.86 13.6 13.4 13.8 14.7 0.88", "10 (4 O) 1.80 1.89 10.8 10.9 11.4 11.9 0.33", "11 (4 O) 1.82 1.95 22.3 22.6 23.2 24.2 0.84"], "mean_size_of_C_Q_MHz": {"all": {"r²SCAN": 14.3, "LAK": 14.3, "HSE06": 14.9, "semicore r²SCAN": 15.6}, "the 11 with 4 O": {"r²SCAN": 14.8, "LAK": 14.9, "HSE06": 15.4, "semicore r²SCAN": 16.2}}}, "⁶⁷Zn": {"columns": "the atom (and its neighbours), its shortest and longest bonds in Å, C_Q in MHz in r²SCAN, LAK, HSE06 and semicore r²SCAN, and η in r²SCAN", "rows": ["12 (4 O) 1.96 2.03 -22.3 -22.6 -23.6 -24.0 0.39", "13 (4 O) 1.89 2.03 15.3 15.6 15.7 15.2 0.91", "14 (3 O) 1.80 2.03 -47.5 47.5 -50.8 48.7 0.99", "15 (4 O) 1.89 2.11 -28.4 -28.7 -29.9 -29.4 0.38", "16 (4 O) 1.95 2.00 -18.7 -19.0 -19.7 -19.2 0.42", "17 (4 O) 1.89 2.05 -16.3 -16.4 -16.8 -16.4 0.80", "18 (4 O) 1.94 2.06 19.9 20.4 20.3 20.7 0.37", "19 (4 O) 1.89 2.11 -21.1 -21.3 -22.0 -21.3 0.70", "20 (4 O) 1.94 2.13 28.3 29.0 28.7 28.5 0.45", "21 (5 O) 1.98 2.30 -12.5 -12.8 -12.8 12.9 0.91", "22 (4 O) 1.91 2.00 24.0 24.3 24.4 24.9 0.63", "23 (4 O) 1.88 2.14 27.3 27.9 28.0 27.7 0.50", "24 (5 O) 1.85 2.32 -32.5 -32.8 -34.1 -34.3 0.37", "25 (4 O) 1.90 2.06 -18.6 -18.7 -19.5 -18.1 0.80", "26 (4 O) 1.93 2.03 21.1 21.5 21.5 21.3 0.87", "27 (4 O) 1.92 2.02 19.5 19.9 19.9 19.8 0.43", "28 (4 O) 1.91 2.08 -21.5 -21.7 -22.4 -21.8 0.49", "29 (4 O) 1.89 2.04 -20.8 -20.8 -22.0 -21.0 0.62", "30 (4 O) 1.92 2.05 -18.8 -18.9 -19.8 -19.1 0.79", "31 (4 O) 1.94 2.05 -14.3 -14.5 -14.9 -15.3 0.75", "32 (5 O) 2.00 2.21 16.1 16.4 16.6 16.6 0.70", "33 (5 O) 1.93 2.14 6.6 6.6 6.8 6.5 0.45", "34 (4 O) 1.89 2.01 -19.8 -20.0 -21.0 -21.6 0.33", "35 (4 O) 1.94 2.13 39.0 39.9 39.2 40.9 0.46", "36 (4 O) 1.88 2.12 25.4 25.7 26.0 26.4 0.45", "37 (4 O) 1.91 2.16 20.9 21.4 21.6 21.3 0.79", "38 (5 O) 1.99 2.25 25.0 25.6 25.3 25.5 0.34", "39 (5 O) 2.01 2.11 13.7 14.1 13.8 14.3 0.56", "40 (4 O) 1.94 2.23 21.3 21.8 22.0 22.2 0.40", "41 (4 O) 1.94 2.15 16.9 17.2 17.5 16.9 0.82", "42 (5 O) 1.91 2.48 22.8 23.1 -23.2 24.3 0.97", "43 (4 O) 1.93 2.00 24.8 25.3 25.0 26.2 0.16", "44 (5 O) 1.94 2.32 -20.2 -20.5 -20.9 -21.5 0.00", "45 (4 O) 1.89 2.11 25.6 26.0 26.0 26.0 0.40", "46 (5 O) 2.00 2.11 10.7 11.0 10.7 10.9 0.54", "47 (4 O) 1.90 2.07 21.9 22.3 22.4 21.9 0.47", "48 (4 O) 1.94 2.01 -9.3 -9.5 -9.7 -10.3 0.47", "49 (5 O) 1.96 2.37 -10.4 -10.6 -10.9 -10.5 0.46", "50 (4 O) 1.93 2.01 15.5 15.9 16.0 15.9 0.38", "51 (4 O) 1.89 2.20 27.7 28.0 28.7 28.4 0.90", "52 (4 O) 1.94 2.08 -19.5 -19.8 -20.3 -20.7 0.80", "53 (4 O) 1.98 2.12 -22.4 -22.8 -23.4 -23.2 0.67", "54 (4 O) 1.96 2.06 -19.3 -19.4 -20.5 -20.6 0.77", "55 (4 O) 1.93 1.99 14.0 14.2 14.3 14.7 0.93", "56 (4 O) 1.94 2.06 -19.9 -20.2 -20.9 -20.8 0.53", "57 (4 O) 1.92 2.06 -21.6 -21.9 -22.8 -23.2 0.49", "58 (5 O) 2.01 2.24 9.0 9.2 9.2 9.4 0.82", "59 (4 O) 1.91 2.14 44.3 45.3 44.7 46.2 0.36", "60 (4 O) 1.90 2.00 -18.5 -18.8 -19.4 -18.3 0.40", "61 (4 O) 1.94 2.07 33.3 34.0 33.5 34.6 0.36", "62 (4 O) 1.93 2.16 30.0 30.5 30.7 30.3 0.26", "63 (4 O) 1.93 2.03 -17.5 -17.8 -18.4 -18.4 0.76", "64 (4 O) 1.90 2.03 -19.8 -20.0 -20.9 -21.2 0.27", "65 (4 O) 1.87 2.34 37.7 38.0 38.5 39.0 0.78", "66 (4 O) 1.96 1.99 30.8 31.4 31.1 31.9 0.16", "67 (4 O) 1.95 1.99 7.2 7.5 7.4 7.6 0.74", "68 (4 O) 1.96 2.01 7.7 7.8 7.9 8.4 0.94", "69 (4 O) 1.91 2.02 13.4 13.5 13.7 13.9 0.53", "70 (3 O) 1.89 1.92 52.1 52.9 52.7 53.9 0.23", "71 (4 O) 1.90 2.07 27.1 27.7 27.6 28.3 0.23"], "mean_size_of_C_Q_MHz": {"all": {"r²SCAN": 21.8, "LAK": 22.1, "HSE06": 22.5, "semicore r²SCAN": 22.5}, "the 47 with 4 O": {"r²SCAN": 21.9, "LAK": 22.2, "HSE06": 22.6, "semicore r²SCAN": 22.6}, "the 11 with 5 O": {"r²SCAN": 16.3, "LAK": 16.6, "HSE06": 16.8, "semicore r²SCAN": 17.0}}}, "¹⁷O": {"columns": "the atom (and its neighbours), its shortest and longest bonds in Å, C_Q in MHz in r²SCAN, LAK, HSE06 and semicore r²SCAN, and η in r²SCAN", "rows": ["72 (Zn3) 1.89 1.91 4.74 4.29 4.92 4.73 0.32", "73 (GaZn3) 1.83 2.14 -2.55 -2.35 -2.73 -2.56 0.82", "74 (Zn4) 1.90 2.06 2.23 2.17 2.27 2.22 0.55", "75 (Zn4) 1.93 2.01 2.65 2.56 2.73 2.64 0.60", "76 (GaZn3) 1.89 2.11 -2.78 -2.56 -2.93 -2.80 0.62", "77 (GaZn2) 1.82 2.04 4.69 4.46 4.80 4.67 0.92", "78 (Zn4) 1.89 2.34 1.99 2.08 1.99 2.00 0.27", "79 (GaZn3) 1.84 2.11 2.40 2.17 2.55 2.40 0.69", "80 (GaZn3) 1.85 2.11 -2.95 -2.88 -3.04 -2.96 0.42", "81 (Ga2Zn2) 1.89 2.12 2.18 -2.07 2.30 2.18 0.98", "82 (Zn4) 1.96 2.03 2.71 2.59 2.77 2.70 0.80", "83 (Zn4) 1.92 2.03 1.66 1.60 1.71 1.65 0.65", "84 (Ga2Zn) 1.82 1.98 4.62 4.24 4.82 4.61 0.48", "85 (GaZn2) 1.80 1.90 4.52 4.06 4.75 4.52 0.21", "86 (Zn4) 1.92 2.07 3.47 3.35 3.53 3.46 0.25", "87 (Zn4) 1.94 2.16 2.05 1.84 2.15 2.04 0.31", "88 (GaZn3) 1.86 2.11 -2.27 -2.11 -2.41 -2.27 0.79", "89 (GaZn2) 1.80 1.91 -4.44 -4.16 -4.65 -4.44 0.92", "90 (Zn4) 1.93 2.10 -2.30 -2.23 -2.33 -2.28 0.53", "91 (Zn4) 1.95 2.02 2.12 2.09 2.13 2.12 0.06", "92 (GaZn3) 1.84 2.32 4.27 3.95 4.40 4.27 0.44", "93 (Zn4) 1.98 2.05 -1.74 -1.66 -1.76 -1.73 0.42", "94 (Zn3) 1.87 1.90 2.65 2.43 2.75 2.63 0.37", "95 (Ga3) 1.86 1.92 6.20 5.85 6.41 6.22 0.17", "96 (Zn4) 1.91 2.08 -2.66 -2.49 -2.75 -2.66 0.58", "97 (Zn4) 1.91 2.03 2.12 2.07 -2.16 2.12 0.96", "98 (Zn4) 1.94 2.02 -1.30 -1.24 -1.34 -1.29 0.61", "99 (Zn5) 1.95 2.21 3.25 3.18 3.30 3.23 0.54", "100 (Zn4) 1.92 2.01 2.35 2.26 2.41 2.36 0.59", "101 (Zn4) 1.96 2.03 -1.17 -1.05 -1.23 -1.16 0.61", "102 (Ga2Zn) 1.83 2.01 5.11 4.74 5.34 5.12 0.89", "103 (Zn4) 1.95 2.09 3.02 2.81 3.14 3.01 0.52", "104 (Zn4) 1.94 2.03 1.98 1.79 2.09 1.97 0.78", "105 (Zn4) 1.94 1.97 1.71 1.67 1.77 1.71 0.71", "106 (GaZn2) 1.81 1.95 -4.61 -4.42 -4.77 -4.61 0.59", "107 (GaZn3) 1.93 2.05 -2.32 -2.23 -2.40 -2.31 0.87", "108 (GaZn3) 1.93 2.07 -2.48 -2.38 -2.57 -2.48 0.10", "109 (GaZn3) 1.84 2.05 -3.14 -3.00 -3.29 -3.16 0.17", "110 (GaZn3) 1.95 2.03 2.01 1.95 2.07 2.02 0.63", "111 (GaZn3) 1.84 2.14 3.20 3.11 3.24 3.19 0.36", "112 (GaZn3) 1.82 2.13 -1.72 -1.60 -1.85 -1.73 0.60", "113 (Ga2Zn2) 1.84 2.48 4.00 3.69 4.17 4.01 0.94", "114 (Zn4) 1.94 2.09 -2.58 -2.47 -2.62 -2.56 0.59", "115 (Ga2Zn) 1.83 1.95 4.26 3.90 4.43 4.27 0.81", "116 (Zn4) 1.97 2.09 2.37 2.18 2.46 2.35 0.85", "117 (GaZn3) 1.84 2.37 3.26 3.03 3.42 3.25 0.21", "118 (Zn4) 1.80 2.25 2.56 2.45 2.63 2.57 0.91", "119 (GaZn2) 1.80 1.98 4.84 4.44 5.04 4.84 0.58", "120 (GaZn3) 1.86 2.15 3.15 2.93 3.25 3.14 0.51", "121 (Zn4) 1.95 2.08 1.72 1.63 1.77 1.70 0.39", "122 (Zn3) 1.90 1.93 4.31 4.03 4.46 4.30 0.07", "123 (Zn4) 1.92 2.12 3.62 3.28 3.80 3.62 0.87", "124 (GaZn3) 1.88 2.01 1.49 1.47 1.50 1.49 0.59", "125 (GaZn3) 1.83 2.20 5.17 4.84 5.34 5.17 0.21", "126 (Zn4) 1.85 2.06 1.93 1.91 1.93 1.93 0.32", "127 (Zn4) 1.93 2.03 -1.97 -1.89 -2.02 -1.96 0.49", "128 (GaZn3) 1.88 2.12 2.53 -2.34 2.69 2.52 0.96", "129 (Zn5) 2.01 2.13 2.49 2.34 2.60 2.48 0.41", "130 (Zn4) 1.95 2.01 -2.59 -2.48 -2.66 -2.57 0.27", "131 (GaZn3) 1.83 2.07 -2.74 -2.68 -2.85 -2.76 0.43", "132 (GaZn2) 1.81 1.99 -4.15 -3.82 -4.37 -4.17 0.87", "133 (GaZn3) 1.85 2.22 2.67 2.49 2.80 2.67 0.06", "134 (GaZn2) 1.85 1.98 4.90 4.51 5.10 4.91 0.31", "135 (GaZn3) 1.95 2.11 2.01 1.97 2.03 2.00 0.64", "136 (GaZn3) 1.87 2.20 2.85 2.72 2.92 2.85 0.41", "137 (GaZn3) 1.89 2.25 -2.80 -2.68 -2.92 -2.81 0.93", "138 (GaZn3) 1.94 2.05 -2.55 -2.45 -2.63 -2.55 0.58", "139 (GaZn2) 1.84 1.94 -4.35 -4.10 -4.49 -4.34 0.96", "140 (GaZn3) 1.86 2.16 -3.42 -3.30 -3.51 -3.42 0.88", "141 (Zn3) 1.85 1.88 4.81 4.44 5.00 4.82 0.41", "142 (GaZn3) 1.89 2.23 2.69 2.36 2.83 2.67 0.42", "143 (GaZn3) 1.84 2.14 -2.39 -2.25 -2.53 -2.41 0.94", "144 (Zn4) 1.94 2.30 1.95 1.80 2.04 1.95 0.88", "145 (Zn4) 1.90 2.32 2.83 2.60 2.99 2.83 0.35", "146 (GaZn3) 1.95 2.02 -1.43 -1.34 -1.42 -1.42 0.53", "147 (Zn4) 1.95 2.02 2.15 2.15 2.18 2.14 0.55", "148 (GaZn3) 1.85 2.24 3.47 3.26 3.57 3.46 0.22", "149 (Zn4) 1.93 2.08 2.20 2.00 2.33 2.19 0.66"], "mean_size_of_C_Q_MHz": {"all": {"r²SCAN": 2.94, "LAK": 2.77, "HSE06": 3.05, "semicore r²SCAN": 2.94}, "the 16 with 3 metals": {"r²SCAN": 4.57, "LAK": 4.24, "HSE06": 4.76, "semicore r²SCAN": 4.58}, "the 60 with 4 metals": {"r²SCAN": 2.51, "LAK": 2.38, "HSE06": 2.6, "semicore r²SCAN": 2.51}}}, "run_times": ["r²SCAN ground state, with core levels and field gradients, in VASP (150 atoms): 329 s on 16 vCPUs (AMD EPYC).", "LAK ground state, with core levels and field gradients, in VASP (150 atoms): 434 s on 16 vCPUs (Intel Xeon).", "HSE06 ground state, with core levels and field gradients, in VASP (150 atoms): 2,143 s on 16 vCPUs (Intel Xeon).", "semicore r²SCAN ground state, with core levels and field gradients, in VASP (150 atoms): 2,459 s on 16 vCPUs (Intel Xeon)."]}